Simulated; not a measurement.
{"material": "amorphous SiO₂/largely crystalline HfO₂ with an oxide layer of 50% Ce and 50% Yb, at 3.6×10¹⁴ cations/cm²", "family": "thinner and thicker dipole layers between amorphous silica and largely crystalline hafnia", "design": {"dopant": "Ce", "codopant": "Yb", "share": 50, "cations": 4}, "added_cations_1e14_per_cm2": {"Ce": 1.81, "Yb": 1.81}, "method": "Learned potentials made this structure. NEP89 quenched the two films, and PET-MAD relaxed them, and then, with every mass set to 25 u, melted the middle of the stack at 5000 K, held it at 3200 K for 4.5 ps, cooled it to 1400 K in 9 ps and then to 100 K, and relaxed it. r²SCAN in VASP at 420 eV (PAW, Γ point, dipole correction) then relaxed it for up to 12 steps, towards 0.12 eV/Å. Atoms tagged 0 stayed where the potentials put them, and those tagged 2 moved as one body. A threshold shift is the vacuum step of a blank, which is the same stack with a layer of HfO₂, less this stack's. The learned potential is poor for open 4f shells, so it melted Lu in place of Yb, and only the DFT relaxation tells the two apart. There Yb is trivalent, with its 4f electrons held in the core, so their levels are left out of the gap. Our DFT code has no PAW file of Eu, Gd or Yb with 4f in the core, so VASP calculated these cells. The undoped ones are our DFT code's. The blank's layer has as many cations as this one. What HSE06 adds to the blank is taken from a blank with eight. No cell was tested for whether bonds still join the silica to the hafnia.", "check_against_measurements": "At this dose the method failed its check. With La, Al and Y, mean shifts from the blank were 0.165 V off, where predicting no shift gives 0.166, though the three came out in the measured order. From the stack with no layer, which wasn't the check's zero, they were 0.05 V off. The measured values were interpolated or scaled from other doses, and the other elements and quantities are unchecked at this one. No measured shift was compared for Ce. No measured shift was compared for Yb.", "limits": "There is no silicon channel, gate metal or fixed charge, and the layer was put at the interface by hand. The potentials have no explicit long-range electrostatics. PET-MAD's energies favour large dipoles more than r²SCAN's do, so it probably exaggerates differences between layers. The slab's free faces can set its gap. The melt's height is fixed by an assumed volume for each oxide, which the added thickness mostly repeats.", "note": "This is one small glass. Its step scatters from glass to glass by 0.6 to 1.2 V, depending on the layer, so only the mean of many is a prediction. A state's shares are of its weight inside VASP's PAW spheres, and another division would give other shares.", "zero_of_the_shifts": "The blank only adds HfO₂ to HfO₂, which should shift nothing, yet its vacuum step lies 0.21 ± 0.05 V from that of the stack with no layer, for an unknown cause. So the zero of these shifts is unsure by about that much, and those from the blank were mostly more negative than the measured ones.", "threshold_shift_of_all_cells_V": {"mean": -0.228, "standard_error": 0.074, "cells": 122, "mean_from_the_stack_with_no_layer": -0.015}, "r2SCAN": {"vacuum_step_hafnia_less_silica_eV": -1.775, "slab_gap_eV": 1.426, "highest_filled_state_shares": {"O": 0.93, "Si": 0.01, "Hf": 0.01, "Yb": 0.05, "Ce": 0.0}, "lowest_empty_state_shares": {"O": 0.02, "Si": 0.0, "Hf": 0.0, "Yb": 0.0, "Ce": 0.98}, "threshold_shift_V": -0.068, "largest_force_left_eV_per_angstrom": 0.11, "dopants": {"Ce": {"effective_coordination_number": 5.35, "oxygen_bond_angstrom": 2.251, "share_of_its_oxygens_on_Si": 0.73, "share_of_its_oxygens_on_Hf": 0.45}, "Yb": {"effective_coordination_number": 4.54, "oxygen_bond_angstrom": 2.192, "share_of_its_oxygens_on_Si": 0.6, "share_of_its_oxygens_on_Hf": 0.4}}, "Si_O_Si_bridges": 41, "oxygens_on_one_Si": 14, "O_O_bonds": 0}, "structure_from_the_learned_potentials": {"cell_angstrom": [10.5, 10.5, 28.0], "elements": "O Si O Si O O O Si Si Si Si O O O O O O O Si O O O O O O O O Si Si O O O Si Si Si Si O O O O O Si O Si Si O O Si O O O Si Si Si O O Si O O O O O O O O O O Si Si O O Si O O O Hf Hf O O O O Hf Hf O O Hf O O O Hf Hf O Hf O O O O O O Hf Hf Hf O Hf Hf O O O O O O O O O Hf Hf Hf O O O O Hf Hf O O O Hf O O Hf O Hf Hf O Hf O O O O Hf O O O O Yb O Ce O O O Ce O O O Yb", "tags": "00011100100010000111001100100010110000110000111000011111110011111011111012211122112222122111112111222211121111111112222122222211112121212212222211111111111", "positions_angstrom": [[5.39, 8.342, 5.89], [2.246, 3.444, 5.974], [2.34, 6.485, 7.958], [3.566, 8.692, 10.922], [8.985, 5.279, 10.61], [9.418, 6.05, 14.353], [1.194, 2.421, 5.256], [0.856, 8.887, 6.472], [7.926, 4.216, 10.104], [4.861, 2.137, 6.588], [2.404, 6.354, 6.329], [0.125, 1.775, 7.581], [9.912, 9.25, 10.192], [1.341, 10.381, 6.035], [5.27, 7.155, 8.205], [6.27, 3.005, 6.6], [5.158, 4.375, 8.448], [3.84, 3.543, 10.534], [2.032, 0.897, 10.957], [7.352, 7.612, 14.792], [3.773, 2.955, 5.681], [7.704, 4.504, 8.484], [0.766, 2.484, 17.061], [4.975, 3.408, 13.012], [3.962, 6.274, 5.96], [1.108, 8.76, 8.07], [2.549, 7.648, 10.226], [6.443, 4.4, 7.453], [5.823, 9.786, 6.503], [7.312, 9.922, 5.914], [7.677, 0.107, 10.507], [1.628, 7.661, 5.734], [6.612, 3.479, 12.73], [7.293, 1.628, 10.761], [0.986, 2.712, 8.561], [5.941, 8.342, 9.061], [6.418, 5.698, 6.461], [5.719, 9.681, 8.132], [2.794, 10.058, 10.511], [4.143, 4.298, 17.637], [4.353, 1.982, 8.139], [0.433, 1.247, 6.078], [5.031, 0.62, 6.03], [8.786, 10.09, 6.467], [2.432, 8.376, 13.587], [5.073, 8.56, 10.4], [3.66, 8.437, 12.52], [1.553, 7.498, 8.971], [9.752, 8.802, 6.204], [9.444, 0.815, 5.615], [1.853, 4.984, 5.638], [3.66, 3.074, 12.081], [0.038, 5.209, 10.214], [8.699, 7.46, 13.895], [0.696, 0.751, 11.863], [3.191, 1.505, 11.998], [9.363, 10.0, 15.483], [5.919, 2.108, 10.034], [0.121, 3.906, 9.208], [8.699, 10.322, 8.083], [7.524, 8.269, 9.349], [6.797, 4.353, 11.338], [10.397, 3.42, 14.197], [0.309, 6.62, 9.488], [1.731, 1.841, 9.701], [2.088, 3.343, 7.572], [0.858, 5.06, 11.585], [8.523, 9.578, 9.524], [4.784, 3.021, 9.309], [8.41, 2.656, 10.188], [7.118, 1.969, 12.357], [5.295, 6.881, 6.603], [8.635, 6.871, 17.855], [7.677, 0.634, 22.74], [7.349, 9.384, 20.926], [7.064, 7.768, 16.699], [9.027, 4.192, 15.338], [1.958, 6.184, 17.647], [10.118, 0.638, 22.689], [4.82, 9.39, 20.73], [8.761, 0.815, 18.425], [7.208, 5.598, 18.665], [0.986, 4.134, 21.215], [2.426, 4.132, 22.742], [4.867, 7.638, 22.688], [8.823, 5.884, 22.315], [8.857, 4.447, 18.841], [7.677, 4.134, 22.744], [2.1, 2.384, 20.927], [9.836, 2.614, 18.469], [10.129, 9.457, 18.543], [9.598, 8.865, 14.331], [10.404, 5.889, 18.441], [6.207, 3.974, 19.172], [2.427, 0.633, 22.741], [8.75, 7.717, 12.345], [1.71, 9.794, 13.641], [1.143, 9.18, 17.172], [7.349, 2.385, 20.928], [3.571, 5.883, 22.316], [3.572, 9.382, 22.315], [6.236, 4.135, 21.217], [0.17, 0.445, 15.622], [2.16, 4.096, 17.228], [1.883, 0.686, 17.155], [2.099, 9.384, 20.927], [0.898, 4.129, 19.067], [4.779, 7.758, 17.132], [8.967, 9.124, 16.829], [6.592, 5.629, 16.733], [2.748, 1.29, 15.427], [6.444, 9.683, 17.041], [5.742, 2.361, 16.724], [2.435, 3.602, 12.963], [4.824, 2.576, 18.574], [0.986, 0.634, 21.216], [8.823, 2.384, 22.317], [10.118, 4.139, 22.686], [10.072, 2.391, 20.731], [8.512, 2.829, 16.779], [7.678, 7.634, 22.741], [0.987, 7.634, 21.213], [8.822, 9.384, 22.316], [2.427, 7.632, 22.74], [10.071, 9.393, 20.73], [10.07, 5.892, 20.73], [5.162, 9.308, 18.559], [5.88, 0.749, 18.973], [0.747, 0.596, 19.003], [2.772, 7.879, 16.963], [2.099, 5.882, 20.927], [7.324, 1.084, 16.994], [6.236, 7.634, 21.215], [2.976, 2.132, 18.124], [6.236, 0.633, 21.215], [10.445, 4.951, 16.599], [7.349, 5.883, 20.929], [10.118, 7.639, 22.686], [3.393, 9.801, 17.872], [3.572, 2.383, 22.317], [4.822, 2.389, 20.733], [4.867, 4.138, 22.688], [4.868, 0.635, 22.687], [4.82, 5.892, 20.732], [5.108, 4.237, 15.756], [6.405, 7.604, 19.059], [1.2, 5.273, 13.65], [2.866, 4.516, 15.393], [0.466, 7.718, 19.16], [7.165, 4.005, 14.174], [1.39, 1.521, 13.958], [1.282, 7.419, 12.903], [2.805, 7.693, 15.0], [8.092, 0.472, 15.264], [10.421, 9.015, 12.159]]}, "structure_after_r2SCAN": {"cell_angstrom": [10.5, 10.5, 28.0], "elements": "O Si O Si O O O Si Si Si Si O O O O O O O Si O O O O O O O O Si Si O O O Si Si Si Si O O O O O Si O Si Si O O Si O O O Si Si Si O O Si O O O O O O O O O O Si Si O O Si O O O Hf Hf O O O O Hf Hf O O Hf O O O Hf Hf O Hf O O O O O O Hf Hf Hf O Hf Hf O O O O O O O O O Hf Hf Hf O O O O Hf Hf O O O Hf O O Hf O Hf Hf O Hf O O O O Hf O O O O Yb O Ce O O O Ce O O O Yb", "tags": "00011100100010000111001100100010110000110000111000011111110011111011111012211122112222122111112111222211121111111112222122222211112121212212222211111111111", "positions_angstrom": [[5.39, 8.342, 5.89], [2.246, 3.444, 5.974], [2.34, 6.485, 7.958], [3.545, 8.686, 10.932], [8.997, 5.269, 10.63], [9.233, 6.243, 14.328], [1.194, 2.421, 5.256], [0.856, 8.887, 6.472], [7.915, 4.237, 10.1], [4.861, 2.137, 6.588], [2.404, 6.354, 6.329], [0.125, 1.775, 7.581], [9.916, 9.286, 10.158], [1.341, 10.381, 6.035], [5.27, 7.155, 8.205], [6.27, 3.005, 6.6], [5.158, 4.375, 8.448], [3.782, 3.572, 10.498], [2.001, 0.914, 10.946], [7.178, 7.85, 14.713], [3.773, 2.955, 5.681], [7.704, 4.504, 8.484], [0.573, 2.71, 16.954], [4.896, 3.489, 12.955], [3.962, 6.274, 5.96], [1.108, 8.76, 8.07], [2.547, 7.633, 10.227], [6.443, 4.4, 7.453], [5.823, 9.786, 6.503], [7.312, 9.922, 5.914], [7.675, 0.133, 10.528], [1.628, 7.661, 5.734], [6.533, 3.554, 12.69], [7.258, 1.651, 10.776], [0.986, 2.712, 8.561], [5.941, 8.342, 9.061], [6.418, 5.698, 6.461], [5.719, 9.681, 8.132], [2.729, 10.043, 10.563], [3.91, 4.526, 17.489], [4.353, 1.982, 8.139], [0.433, 1.247, 6.078], [5.031, 0.62, 6.03], [8.786, 10.09, 6.467], [2.344, 8.493, 13.56], [5.049, 8.572, 10.396], [3.616, 8.444, 12.538], [1.553, 7.498, 8.971], [9.752, 8.802, 6.204], [9.444, 0.815, 5.615], [1.853, 4.984, 5.638], [3.577, 3.127, 12.046], [0.035, 5.232, 10.174], [8.532, 7.65, 13.84], [0.62, 0.848, 11.805], [3.138, 1.546, 11.99], [9.179, 10.218, 15.398], [5.874, 2.118, 10.062], [0.121, 3.906, 9.208], [8.699, 10.322, 8.083], [7.519, 8.282, 9.367], [6.754, 4.408, 11.295], [10.255, 3.615, 14.1], [0.275, 6.636, 9.431], [1.755, 1.834, 9.671], [2.088, 3.343, 7.572], [0.912, 5.153, 11.519], [8.505, 9.599, 9.523], [4.758, 3.03, 9.303], [8.38, 2.674, 10.206], [7.069, 2.039, 12.367], [5.295, 6.881, 6.603], [8.433, 7.085, 17.71], [7.431, 0.898, 22.603], [7.102, 9.648, 20.79], [6.858, 8.009, 16.614], [8.889, 4.39, 15.238], [1.738, 6.423, 17.552], [9.871, 0.903, 22.552], [4.574, 9.654, 20.593], [8.561, 1.06, 18.292], [7.012, 5.847, 18.56], [0.74, 4.398, 21.078], [2.18, 4.397, 22.605], [4.621, 7.903, 22.552], [8.576, 6.148, 22.178], [8.65, 4.69, 18.724], [7.43, 4.398, 22.607], [1.853, 2.648, 20.79], [9.631, 2.86, 18.349], [9.925, 9.715, 18.434], [9.437, 9.06, 14.271], [10.189, 6.141, 18.318], [5.964, 4.257, 19.042], [2.181, 0.897, 22.604], [8.632, 7.875, 12.285], [1.657, 9.928, 13.581], [0.95, 9.439, 17.091], [7.103, 2.65, 20.791], [3.325, 6.148, 22.179], [3.326, 9.647, 22.178], [5.99, 4.4, 21.08], [-0.006, 0.661, 15.505], [1.922, 4.331, 17.144], [1.708, 0.936, 17.098], [1.853, 9.648, 20.79], [0.684, 4.377, 18.945], [4.554, 8.03, 17.072], [8.777, 9.353, 16.747], [6.345, 5.896, 16.646], [2.588, 1.498, 15.369], [6.259, 9.931, 16.935], [5.561, 2.633, 16.623], [2.348, 3.648, 12.926], [4.621, 2.831, 18.458], [0.739, 0.898, 21.079], [8.576, 2.649, 22.18], [9.871, 4.404, 22.549], [9.825, 2.655, 20.594], [8.321, 3.066, 16.683], [7.431, 7.898, 22.604], [0.74, 7.898, 21.076], [8.576, 9.648, 22.179], [2.18, 7.897, 22.602], [9.824, 9.657, 20.593], [9.824, 6.157, 20.593], [4.967, 9.576, 18.435], [5.676, 1.022, 18.845], [0.522, 0.864, 18.889], [2.554, 8.129, 16.93], [1.853, 6.147, 20.79], [7.12, 1.331, 16.885], [5.99, 7.898, 21.078], [2.77, 2.38, 18.051], [5.99, 0.898, 21.078], [10.288, 5.147, 16.511], [7.103, 6.147, 20.792], [9.872, 7.903, 22.549], [3.192, 10.066, 17.793], [3.326, 2.647, 22.18], [4.575, 2.654, 20.596], [4.62, 4.402, 22.551], [4.621, 0.9, 22.55], [4.574, 6.157, 20.595], [4.932, 4.499, 15.678], [6.225, 7.871, 18.932], [1.111, 5.388, 13.599], [2.595, 4.755, 15.273], [0.245, 7.968, 19.038], [7.063, 4.151, 14.113], [1.244, 1.664, 13.872], [1.182, 7.545, 12.882], [2.659, 7.847, 14.998], [7.91, 0.695, 15.18], [10.336, 9.127, 12.134]]}, "run_times": ["melt and quench of 2 cells with the learned potential PET-MAD, 64 runs (155 atoms): 1,972 to 4,486 s each on 4 vCPUs (AMD EPYC, Intel Xeon).", "r²SCAN relaxation in VASP, 128 runs (155 atoms): 1,279 to 12,850 s each on 16 vCPUs (AMD EPYC, Intel Xeon).", "HSE06 single point in VASP, 4 runs (155 atoms): 1,274 to 2,523 s each on 16 vCPUs (AMD EPYC, Intel Xeon)."]}